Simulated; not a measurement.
{"formula": "LaCdAsO", "space_group": "P4/nmm", "property": "band gap", "method": {"name": "HSE06, without phonons or spin–orbit coupling, but for the values that name the coupling", "program": "dft", "known_error": "In our tests on 150 semiconductors to which it gave 1 to 4 eV, HSE06 missed the measured gap by 0.3 eV on average, and was up to about 1 eV too narrow in ionic ones."}, "notes": ["In our tests on 16 gaps under 4 eV, HSE06 with the coupling was 0.2 eV narrower than measured on average, and it can be 1 eV narrower in an ionic crystal."], "structure": {"origin_choice": 2, "cell": {"a": 4.229, "c": 9.303}, "sites": [["La", "2c", 0.25, 0.25, 0.3758], ["Cd", "2a", 0.75, 0.25, 0], ["As", "2c", 0.25, 0.25, 0.8095], ["O", "2b", 0.75, 0.25, 0.5]], "relaxed_in": "r²SCAN", "starting_structure": "a calculated one, made by putting other elements into a structure from the Materials Project or the Crystallography Open Database and relaxing it with the learned potential PET-OMat"}, "values": {"band_gap_eV": 1.84, "gap_type": "direct", "valence_top_at": "Γ", "conduction_bottom_at": "Γ", "least_direct_gap_eV": 1.84, "band_gap_with_spin_orbit_eV": 1.74}, "ground_state": {"method": "r²SCAN", "program": "dft", "energy_above_hull_meV_per_atom": 0, "band_gap_eV": 1.59, "magnetic_order": "none"}, "notes_on_the_results": {"notes": ["The gap with spin–orbit coupling is HSE06's, less the 0.10 eV that the coupling takes from the gap in r²SCAN on this structure."]}, "run_times": {"this_property": ["HSE06 single point with band energies (8 atoms, 64 k-points, bands at 2 k-points): 19 s on 16 vCPUs (AMD EPYC).", "r²SCAN+SOC single point with band energies (8 atoms, 64 k-points, with a search for the band edges over many further k-points): 15 s on 16 vCPUs (Intel Xeon).", "Together these used 9.1 vCPU-minutes.", "Of these, the runs added for a study of the band edges with spin–orbit coupling (methods run: r²SCAN+SOC) used 4.0 vCPU-minutes.", "A calculation may also rest on runs that weren't added for it."]}}